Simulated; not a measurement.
{"formula": "ZrNiBi", "space_group": "F-43m", "property": "phonon-limited electrical resistivity", "method": {"name": "Harmonic phonons and their coupling to the electrons by linear response in r²SCAN, without spin–orbit coupling, and then the Boltzmann equation, whose result our own script scales to the converged plasma energy", "program": "dft", "known_error": "In our tests it gave 0.35 to 1.6 times the measured resistivities of 37 compounds, and typically 0.85 times."}, "notes": ["The mesh of phonons stands for a supercell 13 Å wide. The electrons' smearing of 0.4 eV, with which the phonons were calculated, can hide a weak charge-density wave. For the sums over the Fermi surface, the phonons and their coupling were interpolated onto a much denser mesh.", "Spin fluctuations are left out, and if they are strong here they would add to the resistivity. Spin–orbit coupling is left out, which may matter with Bi.", "In our tests on 20 superconductors, λ in r²SCAN was typically 1.5 times the value inferred from experiment.", "The remaining notes are on the crystal's structure and ground state.", "A real form can lie above another if it is made at high pressure or temperature. DFT can also misrank two forms, as r²SCAN puts rutile above anatase, and hcp Co above bcc."], "caution": "Some of these results are doubtful; see the notes after them.", "structure": {"cell": {"a": 6.24}, "sites": [["Zr", "4a", 0, 0, 0], ["Ni", "4c", 0.25, 0.25, 0.25], ["Bi", "4b", 0.5, 0.5, 0.5]], "relaxed_in": "r²SCAN", "starting_structure": "a calculated one from the Materials Project"}, "values": {"resistivity_300K_microohm_cm": 52, "resistivity_rise_300K_percent_per_K": 0.35, "resistivity_77K_microohm_cm": 10, "resistivity_of_8nm_wire_along_best_of_three_axes_300K_microohm_cm": 61, "current_weighted_mean_free_path_300K_nm": 2.6, "drude_lifetime_300K_fs": 5.3, "electronic_thermal_conductivity_by_wiedemann_franz_300K_W_per_m_K": 14, "plasma_energy_eV": 4.2, "root_mean_square_fermi_speed_1e6_m_per_s": 0.45, "states_of_both_spins_at_fermi_level_per_eV_per_atom": 0.69, "electron_phonon_coupling_lambda": 0.65, "transport_electron_phonon_coupling": 0.81, "phonon_energy_below_which_half_of_the_transport_coupling_lies_meV": 10, "phonon_energy_below_which_half_of_the_resistivity_at_77K_lies_meV": 9.0}, "ground_state": {"method": "r²SCAN", "program": "dft", "energy_above_hull_meV_per_atom": 88, "magnetic_order": "none"}, "notes_on_the_results": {"notes": ["The density of states is averaged over much less than 0.1 eV, and a mean over that range differs from it.", "In μΩ cm, the resistivity is 1207 times the transport coupling, λ_tr, over the square of the plasma energy in eV, times 0.98 for how fully 300 K excites the phonons, and times 0.97 for the rest: the current favours the states that scatter least, and the bands change within kT of the Fermi level. The rise with temperature and the value at 77 K are by Ziman's formula, which at 77 K lay 10 to 80% above the full Boltzmann equation in our tests.", "The mean free path is so short that a real crystal's resistivity would begin to saturate, below the value given. The wire is a square one along an edge of the cubic cell, whose walls scatter every electron diffusely. Wires in other directions may differ: in our two tests on cubic metals, they gave up to 7% more in NiAl, and about twice as much in ReO₃.", "The mean free path isn't scaled to the converged plasma energy, and its convergence with the mesh for the Fermi surface wasn't checked. With an eighth of the points on the mesh for the Fermi surface, the resistivity comes out 2% lower, and the wire's differs by 2%. The full mesh's density of states is within 3% of the converged one. The phonons' own mesh wasn't refined. The phonons were calculated directly at none of the wavevectors that would double the primitive cell, so an instability there could be missed.", "The remaining notes are on the crystal's structure and ground state.", "Another structure of this formula, one from Alexandria in space group Pmma, lies 43 meV per atom below the crystal."]}, "run_times": {"this_property": ["r²SCAN single point (3 atoms, 5×5×5 k-mesh): 4 s on 4 vCPUs (AMD EPYC).", "r²SCAN relaxation, 2 runs (3 atoms): 8 s (9×9×9 k-mesh, 3 steps) and 9 s (15×15×15 k-mesh, 2 steps) on 4 vCPUs (AMD EPYC).", "r²SCAN DFPT electron–phonon coupling with its ground state, Boltzmann resistivity and Eliashberg equations (3 atoms, 9×9×9 k-mesh, 3×3×3 q-mesh, 22×22×22 fine k- and q-mesh): 6.8 min on 16 vCPUs (AMD EPYC).", "Together these used 1.8 vCPU-hours."]}}